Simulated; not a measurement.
{"formula": "Ba2La3Ti3NbO15", "space_group": "P3c1", "property": "relaxed structure and formation energy", "method": {"name": "r²SCAN", "program": "dft", "known_error": "On oxides and halides in our tests, it missed measured formation enthalpies by 0.07 eV per atom and volumes by 1% on average. Its competing phases and elements may have used any of our builds. Put on one zero, their energies agreed within 0.13 meV per atom in nine of ten, but about one magnetic run in fifty ended in another state."}, "notes": ["A learned potential took the relaxation's first steps, and DFT finished it. No distortion of lower symmetry was looked for, except any that an order of spins or orbitals brings, so the crystal may be unstable against one.", "The hull is built from a list of measured and predicted phases of these elements, in the same method. Most of those were relaxed by a learned potential and then loosely by DFT, which in a few left the potential's cell as it was.", "In our tests the cohesive energies of 22 transition metals missed by 0.4 eV per atom on average, and a compound carries its elements' errors in proportion.", "A label such as Ba1 counts that element's sites, in the structure's order.", "Our list of phases has no other structure of this formula, so none was compared.", "The relaxed crystal is itself among the listed phases, one from the Materials Project.", "In a wide-gap oxide of Ti, V, Nb, Ta, Mo or W, the gap in r²SCAN is typically 0 to 15% below the measured edge of absorption, by our tests."], "structure": {"cell": {"a": 5.628, "c": 23.19}, "sites": [["Ba", "2a", 0, 0, 0], ["Ba", "2b", "1/3", "2/3", 0.0714], ["La", "2a", 0, 0, 0.1735], ["La", "2b", "1/3", "2/3", 0.3859], ["La", "2c", "2/3", "1/3", 0.2812], ["Ti", "2a", 0, 0, 0.3307], ["Ti", "2b", "1/3", "2/3", 0.2314], ["Ti", "2c", "2/3", "1/3", 0.1293], ["Nb", "2c", "2/3", "1/3", 0.4361], ["O", "6d", 0.0062, 0.4677, 0.4715], ["O", "6d", 0.1099, 0.3337, 0.2848], ["O", "6d", 0.3329, 0.1373, 0.0954], ["O", "6d", 0.3377, 0.1116, 0.8752], ["O", "6d", 0.4497, 0.0015, 0.6922]], "relaxed_in": "r²SCAN", "before_relaxation": {"source": "a calculated one from the Materials Project", "space_group": "P3c1", "cell": {"a": 5.668, "c": 23.423}, "sites": [["Ba", "2a", 0, 0, 0], ["Ba", "2b", "1/3", "2/3", 0.0727], ["La", "2a", 0, 0, 0.1734], ["La", "2b", "1/3", "2/3", 0.3874], ["La", "2c", "2/3", "1/3", 0.2822], ["Ti", "2a", 0, 0, 0.3309], ["Ti", "2b", "1/3", "2/3", 0.2324], ["Ti", "2c", "2/3", "1/3", 0.1305], ["Nb", "2c", "2/3", "1/3", 0.4365], ["O", "6d", 0.0089, 0.4728, 0.4725], ["O", "6d", 0.1087, 0.3342, 0.2858], ["O", "6d", 0.3323, 0.1385, 0.0965], ["O", "6d", 0.3376, 0.1105, 0.8757], ["O", "6d", 0.4486, 0.0022, 0.6933]]}}, "values": {"formation_energy_eV_per_atom": -3.501, "energy_above_hull_meV_per_atom": 7, "cohesive_energy_eV_per_atom": 6.79, "band_gap_eV": 3.27, "gap_is_direct": true, "least_direct_gap_eV": 3.27, "density_g_per_cm3": 6.1, "volume_Å3_per_atom": 13.25, "magnetic_order": "none", "dimensions_of_bonding": 3, "is_polar": true, "nearest_neighbours_Å": {"Ti–O": 1.81, "Nb–O": 1.86, "La–O": 2.44, "Ba–O": 2.7}, "neighbours": {"Ba1": "12 O (6 at 2.70 to 2.75 and 6 at 3.08 to 3.35 Å) [distorted BaO₁₂ anticuboctahedron]", "Ba2": "12 O at 2.71 to 3.25 Å [distorted BaO₁₂ anticuboctahedron]", "La1": "12 O (6 at 2.44 to 2.56 and 6 at 3.07 to 3.13 Å) [distorted LaO₁₂ cuboctahedron]", "La2": "9 O (3 at 2.50, 3 at 2.55 and 3 at 2.87 Å) [3 more O at 3.15 Å]", "La3": "9 O (3 at 2.49, 3 at 2.64 and 3 at 2.72 Å) [3 more O at 3.14 Å]", "Ti1 and Ti2": "6 O at 1.89 to 2.07 Å [TiO₆ octahedron, angles 86 to 99°]", "Ti3": "6 O (3 at 1.81 and 3 at 2.20 Å) [TiO₆ octahedron, uneven bonds, angles 81 to 103°]", "Nb": "6 O (3 at 1.86 and 3 at 2.16 Å) [NbO₆ octahedron, uneven bonds, angles 82 to 102°]", "O1": "1 Nb at 1.86 Å, 1 La at 2.55 Å and 3 Ba (1 at 2.70, 1 at 2.82 and 1 at 3.08 Å)", "O2": "2 Ti at 1.97 and 2.07 Å (161° apart) and 4 La (1 at 2.49 and 3 at 2.87 to 3.14 Å)", "O3": "1 Ti at 1.81 Å, 1 La at 2.44 Å and 3 Ba (1 at 2.71, 1 at 2.75 and 1 at 3.03 Å)", "O4": "1 Ti at 1.97 Å, 1 Nb at 2.16 Å (Ti–O–Nb 160°), 2 La at 2.50 and 2.72 Å and 1 Ba at 3.35 Å", "O5": "2 Ti at 1.89 and 2.20 Å (159° apart), 3 La (1 at 2.56, 1 at 2.64 and 1 at 3.13 Å) and 1 Ba at 3.25 Å"}, "shortest_distances_of_other_pairs_Å": {"La–Ti": 3.41, "La–Nb": 3.45, "Ba–Ti": 3.52, "Ba–Nb": 3.57, "Ba–Ba": 3.65, "Ti–Ti": 3.98}, "lowest_mixture_of_other_formulas": [{"formula": "BaLa2Ti3O10", "space_group": "P2_1/m", "share_of_atoms": 0.5, "formation_energy_eV_per_atom": -3.571, "structure_is_by_analogy": true}, {"formula": "Ba5Nb4O15", "space_group": "P-3m1", "share_of_atoms": 0.25, "formation_energy_eV_per_atom": -3.21, "structure_is_from": "the Materials Project"}, {"formula": "La2TiO5", "space_group": "Pnma", "share_of_atoms": 0.25, "formation_energy_eV_per_atom": -3.678, "structure_is_from": "the Materials Project"}], "energy_above_that_mixture_meV_per_atom": 7}, "notes_on_the_results": {"notes": ["Through its 12 O, Ba1 shares faces with 3 Ba, 4 La, 1 Ti and 3 Nb, and corners with 6 Ba, 3 La and 3 Ti. Through its 12 O, Ba2 shares faces with 3 Ba, 4 La and 4 Ti, and corners with 6 Ba, 3 La and 3 Nb. Through its 12 O, La1 shares faces with 4 Ba, 3 La and 7 Ti, and corners with 9 La. Through its 9 O, La2 shares faces with 4 Ba and 1 Ti, edges with 3 La, 3 Ti and 3 Nb, and corners with 3 La. Through its 9 O, La3 shares faces with 3 La, 1 Ti and 1 Nb, edges with 3 La and 6 Ti, and corners with 6 Ba. Through its 6 O, Ti1 shares faces with 1 Ba and 1 La, edges with 6 La, and corners with 3 Ti (Ti–O–Ti 161°) and 3 Nb. Through its 6 O, Ti2 shares faces with 1 Ba and 4 La, edges with 3 La, and corners with 6 Ti (Ti–O–Ti 159 to 161°). Through its 6 O, Ti3 shares faces with 3 Ba and 4 La, and corners with 3 Ba and 3 Ti (Ti–O–Ti 159°). Through its 6 O, Nb shares faces with 3 Ba and 1 La, edges with 3 La, and corners with 3 Ba and 3 Ti.", "The formation energy is relative to bcc Ba, double hcp La, ω-Ti (lower in r²SCAN than its usual form), bcc Nb and O₂ molecules.", "No moments survive from a start with parallel spins.", "The band gap is direct, at Γ."]}, "run_times": {"relaxation_and_ground_state": ["The learned potential PET-MAD, first guess at the structure, which DFT may not use (48 atoms): 11 s on 4 vCPUs (Intel Xeon).", "r²SCAN single point (48 atoms, 16 k-points, spin-polarised): 14 s on 16 vCPUs (AMD EPYC).", "r²SCAN single point (48 atoms, 98 k-points): 47 s on 4 vCPUs (AMD EPYC 9R45).", "r²SCAN relaxation (48 atoms, 16 k-points, 8 steps): 65 s on 4 vCPUs (Intel Xeon 6975P-C).", "r²SCAN single point with band energies (48 atoms, 16 k-points, bands at 33 k-points): 4 s on one H100 GPU.", "r²SCAN single point with band energies, 2 runs (48 atoms, 16 k-points): 24 s (bands at 8 k-points) and 26 s (bands at 6 k-points) on 4 vCPUs (AMD EPYC).", "Together these used 15 vCPU-minutes and 4 s of an H100."]}}